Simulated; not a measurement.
{"formula": "K5CuPoO2", "space_group": "P4/mmm", "property": "refractive index and optical absorption", "method": {"name": "r²SCAN+rVV10 by independent particles, moved to HSE06's gap, without excitons, local fields, phonons or spin–orbit coupling", "program": "dft", "known_error": "In our tests on 54 crystals with direct gaps over 1.2 eV, it missed the refractive index measured below the gap by 3% on average, while Abbe numbers were about a quarter too high, and absorption near the edge was often only half the measured."}, "notes": ["If p, d or f levels of Po form a band edge, spin–orbit coupling mixes them, which can brighten a weak or forbidden transition, though not one that parity forbids, and can shrink the spread between polarisations.", "The onsets share the error of HSE06's gap. We have no test against measurement on compounds of Po or At, and in our tests on 56 of Tl, Pb or Bi, HSE06 without spin–orbit coupling missed the measured gap by 0.5 eV on average, and was usually too wide.", "The remaining notes are on the crystal's structure and ground state.", "Nearly all the compounds of Po from which the hull is built are copies of like elements' compounds, so a missing competing phase is likelier than usual.", "r²SCAN+rVV10 puts Cu's and Ag's filled d levels too high, so such a compound's gap is typically 0.6 to 1.1 eV too narrow, and can close."], "caution": "Some of these results are doubtful; see the notes after them.", "values": {"refractive_index_at_long_wavelengths": 1.84, "electronic_permittivity": 3.38, "refractive_index_at_589_nm": 1.93, "refractive_index_at_589_nm_by_polarisation": {"across c": 1.9, "along c": 1.97}, "birefringence_at_long_wavelengths": 0.051, "birefringence_at_589_nm": 0.07, "abbe_number": null, "onset_of_direct_absorption_at_1_per_μm_eV": 2.86, "onset_above_band_gap_eV": 0.53, "onset_of_direct_absorption_at_10_per_μm_eV": 3.95, "direct_absorption_at_589_nm_per_μm": 0, "efficiency_of_an_ideal_solar_cell_0.5_μm_thick_by_direct_absorption_percent": 5.9}, "structure": {"cell": {"a": 5.38, "c": 8.927}, "sites": [["K", "1a", 0, 0, 0], ["K", "4i", 0, 0.5, 0.2714], ["Cu", "1b", 0, 0, 0.5], ["Po", "1c", 0.5, 0.5, 0], ["O", "2g", 0, 0, 0.3004]], "relaxed_in": "r²SCAN+rVV10", "starting_structure": "a guess, made by putting other elements into another crystal's structure, with its cell estimated from like compounds, by learned potentials and a fit to DFT's volumes"}, "ground_state": {"method": "r²SCAN+rVV10", "program": "dft", "energy_above_hull_meV_per_atom": 0, "magnetic_order": "none"}, "notes_on_the_results": {"notes": ["Every transition is moved up by 1.15 eV, which makes the least direct gap 2.42 eV, as in HSE06. The band gap in HSE06 is 2.32 eV, and without phonons nothing is absorbed between the two.", "The transition across r²SCAN+rVV10's least direct gap, at Γ, is forbidden or nearly so: its Kane energy 2|p|²/m is under 0.01 eV. The first transition at that point whose mean Kane energy is 1 eV or more lies 0.91 eV higher.", "Direct absorption that is under 1 per μm, but can still matter in a thick piece, begins at the least direct gap of 2.42 eV.", "Some polarisation reaches 1 per μm at 2.83 eV, and each has done so by 3.34 eV. But they don't all reach it at once until 3.82 eV. By axis, it is first reached at 3.34 eV across c and 2.83 eV along c.", "Up to 9 eV, the mean ε₂, smoothed by 0.1 eV, has 5 peaks, of which the lowest in energy and the most prominent are 0.29 at 3.0 eV, 4.1 at 4.2 eV, 4.8 at 6.1 eV and 4.4 at 7.4 eV.", "The mean index rises by 0.0878 from 656 to 486 nm, for an Abbe number of 10.6, which doesn't count, since the crystal absorbs at or near those wavelengths.", "Sunlight (AM1.5G) offers 8.6 mA/cm² above the band gap of 2.32 eV, of which a film 500 nm thick on a mirror, with no reflection at its front, absorbs 3.2 by direct transitions. With only the radiative loss of a perfect absorber with that gap, a film's efficiency would be 5.9%.", "Spin–orbit coupling, which is left out, narrows the least direct gap by 0.41 eV, and may move the onsets by as much. The absorption at 589 nm could then be much stronger. A solar cell's efficiency could be far from this one."]}, "run_times": {"this_property": ["HSE06 single point with band energies (9 atoms, 75 k-points, bands at 7 k-points): 22 s on 16 vCPUs (AMD EPYC).", "r²SCAN+rVV10 single point with independent-particle optics, 2 runs (9 atoms, 64 k-points): 37 s (1 k-point for the optics, 15 empty bands) and 2.3 min (47 empty bands, k·p interpolation between the k-points) on 4 vCPUs (Intel Xeon).", "Together these used 18 vCPU-minutes."]}}